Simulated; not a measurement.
{"formula": "C4H5N5O2", "space_group": "P2_1/c", "property": "effective masses", "method": {"name": "r²SCAN+rVV10 without spin–orbit coupling or phonons, as the bare bands' conductivity masses, averaged over each edge's carriers at 300 K", "program": "The DFT code and BoltzTraP2 26.3.1"}, "notes": ["A carrier's mass is the harmonic mean over directions.", "The distance to the next band is the least at one k-point, among the states within 0.1 eV of the edge.", "A density-of-states mass gives the effective density of states at 300 K, and can lie under the conductivity mass where a band isn't parabolic.", "Values are capped at 50 mₑ. A heavier mass is only rough, and the interpolation's noise can make it far too light.", "Coordinates of k are in the reciprocal axes of the conventional cell.", "The remaining notes are on the crystal's structure and ground state.", "In a crystal of molecules, the gap in r²SCAN+rVV10 was typically 35 to 45% narrower than by G₀W₀ in our tests."], "structure": {"cell": {"a": 3.486, "b": 15.933, "c": 11.147, "beta": 97.9}, "sites": [["C", "4e", 0.0361, 0.188, 0.2118], ["C", "4e", 0.0554, 0.1724, 0.3366], ["C", "4e", 0.1421, 0.1354, 0.1201], ["C", "4e", 0.2153, 0.0984, 0.4055], ["H", "4e", 0.0683, 0.1458, 0.5638], ["H", "4e", 0.309, 0.6483, 0.6934], ["H", "4e", 0.3188, 0.0493, 0.5737], ["H", "4e", 0.3833, 0.0583, 0.8938], ["H", "4e", 0.4601, 0.5187, 0.7196], ["O", "4e", 0.369, 0.0419, 0.3518], ["O", "4e", 0.5698, 0.5691, 0.6889], ["N", "4e", 0.0831, 0.7399, 0.113], ["N", "4e", 0.1122, 0.7347, 0.811], ["N", "4e", 0.1754, 0.7079, 0.7038], ["N", "4e", 0.193, 0.0979, 0.5233], ["N", "4e", 0.2303, 0.0908, 0.047]], "relaxed_in": "r²SCAN+rVV10", "starting_structure": "a measured one from the Crystallography Open Database"}, "values": {"electron_mass_mₑ": 7.4, "electron_masses_by_direction_mₑ": {"at 3° from c": 4.2, "at 3° from the normal to the bc plane": 9.5, "along b": 17}, "electron_density_of_states_mass_mₑ": 6.9, "effective_density_of_conduction_states_at_300_K_per_cm3": 4.5e+20, "conduction_bottom_at": "zone-boundary point k = (0.5, 0, 0)", "distance_to_the_next_conduction_band_eV": 0.0, "hole_mass_mₑ": 23, "hole_masses_by_direction_mₑ": {"at 3° from the normal to the bc plane": 11, "along b": 39, "at 3° from c": "over 50"}, "hole_density_of_states_mass_mₑ": 11, "effective_density_of_valence_states_at_300_K_per_cm3": 9.3e+20, "valence_top_at": "Γ", "distance_to_the_next_valence_band_eV": 0.0}, "ground_state": {"method": "r²SCAN+rVV10", "program": "dft", "energy_above_hull_meV_per_atom": 227, "magnetic_order": "none"}, "notes_on_the_results": {"notes": ["Holes, whose edge lies at Γ: 11.0 mₑ at 3° from the normal to the bc plane, 38.6 along b and 60 at 3° from c, with a harmonic mean of 22.5. Their density-of-states mass, with all bands and valleys, is 11.1 mₑ. At the edge's own wavevector, the next band lies 0.03 eV lower. Among the states within 0.1 eV of the edge, that vertical distance falls to zero.", "The remaining notes are on the crystal's structure and ground state.", "Its volume ends 9% smaller than in the measured structure from which it began. The calculation leaves out thermal and zero-point expansion."], "on_the_method": {"known_error": "We have no test on crystals of molecules or on bands as narrow as its electrons' and holes', whose masses depend strongly on the functional, and whose real carriers often hop as small polarons."}}, "run_times": {"this_property": ["r²SCAN+rVV10 single point with band energies, 5 runs (64 atoms, 16 k-points): from 29 s (bands at 38 k-points) to 96 s (bands at 320 k-points) on 16 vCPUs (Intel Xeon), summing to 4.9 min.", "BoltzTraP2, band interpolation and Boltzmann transport (64 atoms, 16 bands, 295 irreducible k-points): 8 s on 4 vCPUs (Intel Xeon).", "Together these used 78 vCPU-minutes."]}}